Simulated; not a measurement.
{"formula": "Zr3In", "space_group": "Pm-3m", "property": "surface energy and work function", "of": {"face": "(1 1 0)", "terminations": ["ZrIn, with 2 Zr at 1.58 Å beneath it as cut", "2 Zr, with ZrIn at 1.58 Å beneath it as cut"]}, "method": {"name": "r²SCAN on a slab", "program": "dft", "known_error": "In our r²SCAN tests, work functions were 0.2 eV too low on average and up to 0.7 (37 faces of 16 crystals), and five elements' mean surface energies within 21% of measurement; compounds' are untested."}, "notes": ["The surface stress is rough: in our test on one face of a metal, it went from 0.8 to 1.9 N/m with the mesh and the thickness.", "The cut breaks 21.3 Zr–In (3.16 Å) and 21.3 Zr–Zr (3.16 Å) bonds per nm², for the two new faces together.", "The slab's two sides differ, so its energy and stress are their means, and any pair of numbers is in the order of the terminations.", "The slab is bare and stoichiometric. A learned potential (PET-OMat) chose its cut and starting positions, from which r²SCAN relaxed it, with its middle held. A reconstruction may have been missed, and no other thickness was tried."], "caution": "The crystal's structure or ground state is in some doubt; see the notes after the results.", "values": {"mean_surface_energy_J_per_m2": 1.89, "work_function_eV": [3.69, 3.32], "mean_tensile_surface_stress_averaged_over_directions_N_per_m": 1.7, "outer_atoms_move_out_from_slab_middle_A": [{"Zr": -0.1, "In": -0.03}, {"Zr": -0.11}]}, "structure": {"cell": {"a": 4.465}, "sites": [["Zr", "3c", 0, 0.5, 0.5], ["In", "1a", 0, 0, 0]], "relaxed_in": "r²SCAN", "starting_structure": "a measured one from the Crystallography Open Database", "slab": {"atoms": 20, "thickness_A": 15.8, "surface_cell": {"a": 4.47, "b": 6.31, "gamma": 90.0}}}, "ground_state": {"method": "r²SCAN", "program": "dft", "energy_above_hull_meV_per_atom": 0, "magnetic_order": "none"}, "notes_on_the_results": {"notes": ["Another cut of this face gives 1.86 J/m².", "The remaining notes are on the crystal's structure and ground state.", "Learned potentials relaxed some other structures of this formula and put them higher, and DFT didn't calculate them, so one may still be lower."]}, "run_times": {"this_property": ["The learned potential PET-OMat, first guess at the structure, which DFT may not use (4 atoms): 9 s on 4 vCPUs (AMD EPYC).", "The learned potential PET-OMat, screening and relaxations of candidate slabs, 3 runs (at most 112 atoms): from 25 s (1 face) to 52 s (9 faces) on 16 vCPUs, summing to 1.8 min.", "r²SCAN relaxation in a fixed cell, 4 runs (cell with vacuum): from 16 s (24 atoms, 36 k-points, 5 steps) to 73 s (40 atoms, 30 k-points, 5 steps) on 16 vCPUs (AMD EPYC), summing to 2.3 min.", "r²SCAN single point, 3 runs (cell with vacuum): from 13 s (24 atoms, 81 k-points) to 65 s (40 atoms, 63 k-points) on 16 vCPUs (AMD EPYC), summing to 1.9 min.", "r²SCAN single point, 5 runs: from 17 s (4 atoms, 2,535 k-points) to 78 s (8 atoms, 1,323 k-points) on 4 vCPUs (AMD EPYC), summing to 3.7 min.", "Together these used 1.9 vCPU-hours.", "These runs were for 4 cuts of its faces together."]}}